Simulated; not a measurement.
{"title": "Co-reactant's ligand exchange, on α-cristobalite SiO₂(101) with 4.9 single silanols per nm²: first TaCl₅ binds at O–H and loses Cl as HCl; and in this step H₂O₂ replaces the grafted group's Cl with OOH, releasing HCl", "sort": "co-reactant's ligand exchange", "process": "Steps of this sort occur in a co-reactant's half-cycle of atomic layer deposition. These molecules and this surface are one of many combinations that were calculated for comparison, and need not be a working process.", "equation": "O–TaCl₄* + H₂O₂ → O–TaCl₃(OOH)* + HCl", "notation": "A star marks what is bound to the surface. The atoms before a grafted atom count the surface's hydrogens that its ligands have taken, and it may be bonded to more.", "surface": "α-cristobalite SiO₂(101) with 4.9 single silanols per nm², carrying the product of O–H* + TaCl₅ → O–TaCl₄* + HCl. Its Ta atom is bonded to one O and one OH of the face's own", "molecules": ["TaCl₅, tantalum pentachloride", "H₂O₂, hydrogen peroxide", "HCl, hydrogen chloride"], "series": [{"series": "on α-cristobalite SiO₂(101) with 4.9 single silanols per nm²: first MCl₅ binds at O–H and loses Cl as HCl; and in this step H₂O₂ replaces the grafted group's Cl with OOH, releasing HCl", "what_changes": "the central atom M", "here": "Ta"}, {"series": "on α-cristobalite SiO₂(101) with 4.9 single silanols per nm²: first TaL₅ binds at O–H and loses L as HL; and in this step H₂O₂ replaces the grafted group's L with OOH, releasing HL", "what_changes": "the ligand L", "here": "Cl"}, {"series": "on α-cristobalite SiO₂(101) with 4.9 single silanols per nm²: first TaCl₅ binds at O–H and loses Cl as HCl; and in this step HY replaces the grafted group's Cl with Y, releasing HCl", "what_changes": "the molecule HY", "here": "H₂O₂"}], "method": {"slab": "The slab was cut from the bulk crystal, with two sheets of tetrahedra. Its lowest layers are held at the bulk's places, and their cut bonds are capped with H. Its top was annealed with the learned potential PET-MAD-S 1.6, and r²SCAN+rVV10 then chose among several forms. The cell has r²SCAN+rVV10's own lattice constants. For this record DFT relaxed all but the 40 held atoms of the slab's 116 (TaSi₃₂H₁₅O₆₄Cl₄), in a periodic cell of 12.86 by 12.86 Å at 99° (1.63 nm²) that is 25 Å high. Any DFT that went into making the slab beforehand, as for its lattice constants, was done in our DFT code, another plane-wave PAW code.", "dft": "Plane-wave PAW DFT in VASP 6.6.1, with a cutoff of 500 eV, the Γ point alone, Gaussian smearing of 0.01 eV and a dipole correction. Each gas is one molecule in a box, at the same cutoff. The PAW datasets are VASP's Cl_h, H_GW, O_GW_new, Si and Ta_sv_GW, whose projectors are applied in real space on slabs. Structures were converged on r²SCAN+rVV10's own forces, to 0.03 eV/Å unless a doubt says otherwise, by our optimiser, in which a learned potential only chooses the next point, or for some of this step's minima by a preconditioned L-BFGS on DFT's forces alone. Each energy is then a single point from a fresh start, with its total moment held at a whole number. Where a closed shell on a slab had orbitals that polarise easily, or a narrow gap, a start with opposed moments was tried too, and a triplet if that won, if the gap was narrow or, in r²SCAN+rVV10, if one atom had filled and empty levels close together. A molecule with a small gap was tried at other total moments. Other methods began from r²SCAN+rVV10's moments, and on a slab kept an open shell's total. The lowest state is given, and that search can miss a lower one. The values in HSE06-D3(BJ), rev-vdW-DF2 and RPBE are such single points on r²SCAN+rVV10's structures, and not those methods' own minima or saddles. RPBE has no dispersion term, so can put a state that dispersion binds, as it does a large adsorbed molecule, far too high. Short launches in RPBE start each run, seed its spins, and print the charges of r²SCAN+rVV10's orbitals, which they then hold still. Their energies and forces, of which VASP can warn, aren't used.", "search": "Paths were searched with the potential PET-MAD (PET-MAD-S 1.6, learned from r²SCAN without spin), with D3(BJ) added. From 12 choices of reacting atoms it relaxed 224 poses with the bonds half made, tried to climb from 42 of them to saddles, and drove the bonds from 20 other starts, and found 17 paths, repeats included. The choices were of these sorts: at the grafted Ta, with the molecule's hydrogen going straight to the Cl; at the grafted Ta, with the molecule's proton passed on by an OH bonded to one Si; at the grafted Ta, with the molecule's proton passed on by an OH bonded to one Si and one Ta. A second learned potential made 187 further searches for saddles and relaxed 200 poses of the adsorbed gas. 4 of the lowest paths were then tried in DFT. The record gives one that runs downhill from the gas if there is one, and otherwise the lowest, preferring those without side reactions. Each saddle has a negative curvature in DFT, and was followed down on both sides. A lower path, or another reaction altogether, may exist. Any barrier between the gas and the path's start wasn't searched for in DFT.", "zero_point_terms": "They are harmonic, from the vibrations of 15 atoms at and around the reacting bonds, with all the others held. Each is for r²SCAN+rVV10's own states, and needn't suit a method whose value is between others. DFT's are from central differences of 0.03 Å, which soften the turning of an X–H, so that a free H₂'s or HF's reads up to about 200i cm⁻¹. "}, "known_errors": ["This sort of step missed our check against measurements. Against 4 measured apparent activation energies, of silanes with silica's OH and of water with Al–CH₃, with zero-point terms added, r²SCAN+rVV10 was off by 0.27 eV on average (31% of their mean size), and too low in 2. On the same structures the error was 0.26 eV (30%) in HSE06-D3(BJ), 0.28 eV (33%) in rev-vdW-DF2, 0.48 eV (56%) in RPBE. Of 5 differences over 0.3 eV between those cases, r²SCAN+rVV10 had the right sign in 3, and was off by 0.45 eV (55%) on average. One reference was measured in supercritical CO₂, and one is our slope through two measured rates. No barrier of a metal precursor, or on a nitride, was checked. As a rough test of energies, one molecule's ligand exchanges in r²SCAN+rVV10 released this share of a whole cycle's measured heat, which includes the film's condensation: 72% for Al₂O₃. These checks, and any counts of repeated searches, are from calculations in our DFT code, another code. On our DFT code's structures for 81 cases, VASP's barriers and energies differed from that code's by a mean 0.016 eV in r²SCAN+rVV10 (1.4% of their mean size), by 0.009 eV or less in HSE06-D3(BJ) and RPBE (under 1%), and by 0.031 eV in rev-vdW-DF2 (3%). In the 38 quickest of 64 cases that were repeated whole, r²SCAN+rVV10's values differed by a median 0.013 eV (1%). But three of those searches ended with another path or site, and had values up to fourfold, or 1.5 eV, apart.", "In 97 random steps of this kind, searched with one potential, a second search with twice the tries found a path more than 0.1 eV lower, or one with no barrier, in 16, where barriers averaged 0.9 eV. Three slower ones hadn't ended, and neither search can find a mechanism that wasn't among its routes.", "In our DFT code, a finer k-mesh moved barriers and reaction energies by under 0.01 eV on average (under 1%), and by 0.17 eV at most.", "Energies are electronic ones, extrapolated to no smearing, with no zero-point, thermal or entropy terms and no spin–orbit coupling. They hold for this slab and coverage, and the slab's size wasn't varied for this case."], "doubts": ["Some of these results are doubtful; see the notes after them."], "reacting_bonds": {"site_and_mechanism": "at the grafted Ta, with the molecule's proton passed on by an OH bonded to one Si", "bonds_to_form": ["Ta112–O117", "H119–O105", "H109–Cl115"], "bonds_to_break": ["O117–H119", "O105–H109"], "bonds_free_to_break_or_stay": ["Ta112–Cl115"]}, "outcome": "Two saddles were found on the path. The path's largest rise is from the adsorbed complex to the products apart.", "values": [{"quantity": "barrier, for a later part of the step", "definition": "The energy of saddle 2 less that of the adsorbed complex. It's the path's largest rise from a minimum to a later saddle. The path itself starts 0.47 eV above the latter, and no barrier between those two was calculated. In RPBE, another of the path's saddles or minima gives a larger value, which is the one given.", "eV": {"r²SCAN+rVV10": 0.88, "HSE06-D3(BJ)": 0.93, "rev-vdW-DF2": 0.85, "RPBE": 0.74}, "agreement": "The slab's 3 methods with dispersion span 0.08 eV, or 9% of r²SCAN+rVV10's value.", "zero_point_term_to_add_eV": {"r²SCAN+rVV10": -0.13}}, {"quantity": "saddle's energy from the gas, for a later part of the step", "definition": "The energy of saddle 2 less that of the reactants apart. It's negative where the saddle lies below the gas's level. In RPBE, another of the path's saddles or minima gives a larger value, which is the one given.", "eV": {"r²SCAN+rVV10": -0.32, "HSE06-D3(BJ)": -0.19, "rev-vdW-DF2": -0.25, "RPBE": 0.07}, "agreement": "The slab's 3 methods with dispersion agree on the sign, and span 0.13 eV, or 41% of r²SCAN+rVV10's value. RPBE, without dispersion, has the opposite sign to r²SCAN+rVV10.", "zero_point_term_to_add_eV": {"r²SCAN+rVV10": -0.06}}, {"quantity": "reverse barrier, for a part of the step, with further reactions", "definition": "The energy of saddle 2 less that of the path's end. It's the largest such rise on the way back from the path's end. In RPBE, another of the path's saddles or minima gives a larger value, which is the one given. It isn't that of the equation as written, since other bonds have changed too (in the path's end, O104–H109 formed, and H109–Cl115 parted).", "eV": {"r²SCAN+rVV10": 0.32, "HSE06-D3(BJ)": 0.29, "rev-vdW-DF2": 0.29, "RPBE": 0.12}, "agreement": "The slab's 3 methods with dispersion span 0.03 eV, or 9% of r²SCAN+rVV10's value.", "zero_point_term_to_add_eV": {"r²SCAN+rVV10": -0.05}}, {"quantity": "largest rise", "definition": "Each method's own largest rise from one state to a later one, between the reactants and the products, among the states that it calculated. In r²SCAN+rVV10 it's from the adsorbed complex to the products apart.", "eV": {"r²SCAN+rVV10": 1.3, "HSE06-D3(BJ)": 1.27, "rev-vdW-DF2": 1.21, "RPBE": 0.74}, "agreement": "The slab's 3 methods with dispersion span 0.09 eV, or 7% of r²SCAN+rVV10's value.", "zero_point_term_to_add_eV": {"r²SCAN+rVV10": -0.18}}, {"quantity": "adsorption energy", "definition": "The energy of the adsorbed complex less that of the reactants apart. It's negative where the gas binds. The value includes a change of the surface's own, in which O104–Ta112 parted. Only places near the reacting sites were searched.", "eV": {"r²SCAN+rVV10": -1.2, "HSE06-D3(BJ)": -1.11, "rev-vdW-DF2": -1.1, "RPBE": -0.67}, "agreement": "The slab's 3 methods with dispersion agree on the sign, and span 0.10 eV, or 8% of r²SCAN+rVV10's value. RPBE, without dispersion, has the same sign as r²SCAN+rVV10.", "zero_point_term_to_add_eV": {"r²SCAN+rVV10": 0.07}}, {"quantity": "reaction energy", "definition": "The energy of the products apart less that of the reactants apart. It's negative where the step releases energy. The surface after was relaxed from this path's end, and may not be in its lowest form.", "eV": {"r²SCAN+rVV10": 0.1, "HSE06-D3(BJ)": 0.16, "rev-vdW-DF2": 0.11, "RPBE": -0.14}, "agreement": "The slab's 3 methods with dispersion agree on the sign, and span 0.06 eV. RPBE, without dispersion, has the opposite sign to r²SCAN+rVV10.", "zero_point_term_to_add_eV": {"r²SCAN+rVV10": -0.11}}, {"quantity": "reaction energy to the lowest product found", "definition": "The same equation's energy, to the lowest product of a separate search over sites and conformers, which a learned potential proposed and DFT relaxed. No path to that product was calculated. This case's series take this value. Its route or site, before it relaxed: at the grafted Ta, with the molecule's hydrogen going straight to the Cl. In it Ta112 is bonded to O98, O117, O118, Cl113, Cl116, O104 and Cl115; O117 is bonded to O118 and Ta112.", "eV": {"r²SCAN+rVV10": -0.45, "HSE06-D3(BJ)": -0.26, "rev-vdW-DF2": -0.38, "RPBE": -0.24}, "agreement": "The slab's 3 methods with dispersion agree on the sign, and span 0.19 eV, or 42% of r²SCAN+rVV10's value. RPBE, without dispersion, has the same sign as r²SCAN+rVV10."}, {"quantity": "reaction energy before anything leaves, with further reactions", "definition": "The energy of the path's end less that of the reactants apart. It isn't that of the equation as written, since other bonds have changed too (in the path's end, O104–H109 formed, and H109–Cl115 parted).", "eV": {"r²SCAN+rVV10": -0.64, "HSE06-D3(BJ)": -0.48, "rev-vdW-DF2": -0.54, "RPBE": -0.04}, "agreement": "The slab's 3 methods with dispersion agree on the sign, and span 0.16 eV, or 25% of r²SCAN+rVV10's value. RPBE, without dispersion, has the same sign as r²SCAN+rVV10.", "zero_point_term_to_add_eV": {"r²SCAN+rVV10": -0.02}}, {"quantity": "desorption energy of what leaves, with further reactions", "definition": "The energy of the products apart less that of the path's end. It includes the surface's relaxation afterwards, and no barrier to it was searched for. It isn't that of the equation as written, since other bonds have changed too (in the path's end, O104–H109 formed, and H109–Cl115 parted).", "eV": {"r²SCAN+rVV10": 0.74, "HSE06-D3(BJ)": 0.64, "rev-vdW-DF2": 0.65, "RPBE": -0.1}, "agreement": "The slab's 3 methods with dispersion agree on the sign, and span 0.10 eV, or 14% of r²SCAN+rVV10's value. RPBE, without dispersion, has the opposite sign to r²SCAN+rVV10.", "zero_point_term_to_add_eV": {"r²SCAN+rVV10": -0.09}}], "notes": ["The first search's path had its top at -0.32 eV from the reactants apart in r²SCAN+rVV10, and a saddle at which none of the step's bonds was clearly changing. So the search was repeated from another seed. That gave a path whose saddles and end reach -0.20 eV, and whose last energy, with any further reactions, is +0.11 eV. It was less sound or not clearly better, so this record gives the first. The first's last energy is +0.10 eV.", "No rate is given, since the barrier or the vibrations that were calculated don't support one.", "HSE06-D3(BJ)'s exact exchange is on VASP's coarser grid (PRECFOCK = Fast). "], "states": {"about": "All of these are r²SCAN+rVV10's, unless a key names another method. An atom's number is its place in the cell, and a bonded neighbour is any atom within about 1.3 times the sum of the covalent radii, which at a saddle can be a mere contact. Energies count from the surface before the step, with any arriving gas far away. An imaginary wavenumber is from DFT's curvature along a direction that the optimiser's model gave, so its size is roughly a lower limit. Stiff vibrations are the harmonic ones above 1300 cm⁻¹, of the atoms around the reacting bonds alone. A slab's gap and edges are those of the whole thin slab at its k-points, surface states and underside included, so they aren't the material's own. Where a molecule has no bound empty level, its LUMO is a state of its box. The dipole is the whole cell's, and is positive where its positive end is on top. Bader's charges are from VASP's smooth valence density, in basins that critic2 found, and in tests lay up to 0.23 e from those of our DFT code (about 6% of Si's, and 10% of H's). ", "in_order": [{"state": "the surface before the step", "is": "a minimum", "lengths_Å": {"H109–Cl115": 2.15, "O105–H109": 0.97, "Ta112–Cl115": 2.35}, "stiff_vibrations_per_cm": [3506, 3603], "bonded_neighbours_Å": {"O105": "H109 0.97, Si82 1.62", "H109": "O105 0.97", "Ta112": "O98 1.90, O104 2.34, Cl113 2.26, Cl116 2.33, Cl115 2.35, Cl114 2.37", "Cl115": "Ta112 2.35"}, "bader_charges_e": {"O105": -1.48, "H109": 0.66, "Ta112": 2.68, "Cl115": -0.56}, "gap_eV": {"r²SCAN+rVV10": 3.35, "HSE06-D3(BJ)": 4.24}, "band_edges_from_the_vacuum_eV": {"r²SCAN+rVV10": {"highest_filled": -7.97, "lowest_empty": -4.62}, "HSE06-D3(BJ)": {"highest_filled": -8.59, "lowest_empty": -4.35}}, "dipole_e_Å": -0.39}, {"state": "the arriving gas", "is": "a molecule of H₂O₂", "lengths_Å": {"O117–H119": 0.97}, "stiff_vibrations_per_cm": [1327, 1430, 3727, 3729], "bonded_neighbours_Å": {"O117": "H119 0.97, O118 1.45", "H119": "O117 0.97"}, "bader_charges_e": {"O117": -0.61, "H119": 0.61}, "homo_lumo_gap_eV": {"r²SCAN+rVV10": 5.93, "HSE06-D3(BJ)": 7.35}}, {"state": "the adsorbed complex", "is": "a minimum off the path, the lowest that was found with the gas whole, which may lie at another site", "energy_eV": -1.2, "lengths_Å": {"O117–H119": 1.01, "O117–Ta112": 2.23, "H119–O104": 1.64}, "stiff_vibrations_per_cm": [1447, 1527, 2992, 3405, 3589, 3650], "bonded_neighbours_Å": {"O104": "H108 0.97, Si81 1.64", "Ta112": "O98 1.91, O117 2.23, Cl113 2.28, Cl116 2.30, Cl114 2.31, Cl115 2.44", "O117": "H119 1.01, O118 1.45, Ta112 2.23", "H119": "O117 1.01"}, "bader_charges_e": {"O104": -1.44, "Ta112": 2.69, "O117": -0.76, "H119": 0.71, "sum over the atoms from the gas": 0.02}, "gap_eV": {"r²SCAN+rVV10": 3.58, "HSE06-D3(BJ)": 4.52}, "dipole_e_Å": -0.48, "other_bonds_since_the_reactants": "O104–Ta112 parted"}, {"state": "the path's start", "is": "a minimum", "energy_eV": -0.73, "lengths_Å": {"Ta112–O117": 2.04, "H119–O105": 1.02, "H109–Cl115": 1.87, "O117–H119": 1.63, "O105–H109": 1.04, "Ta112–Cl115": 2.61}, "other_bonds_since_the_reactants": "Ta112–O118 formed, and O104–Ta112 parted"}, {"state": "saddle 1", "is": "a saddle", "energy_eV": -0.53, "lengths_Å": {"Ta112–O117": 2.01, "H119–O105": 0.99, "H109–Cl115": 1.67, "O117–H119": 1.97, "O105–H109": 1.12, "Ta112–Cl115": 2.59}, "angles_deg": {"H119–O117–Ta112": 127, "Cl115–Ta112–O117": 71, "O117–H119–O105": 126, "H109–O105–H119": 102, "O105–H109–Cl115": 169, "Ta112–Cl115–H109": 99}, "stiff_vibrations_per_cm": [1306, 1427, 1656, 3424, 3518, 3700], "bonded_neighbours_Å": {"O105": "H119 0.99, H109 1.12, Si82 1.70", "H109": "O105 1.12, Cl115 1.67", "Ta112": "O98 1.91, O117 2.01, O118 2.32, Cl116 2.34, Cl114 2.34, Cl113 2.36, Cl115 2.59", "Cl115": "H109 1.67, Ta112 2.59", "O117": "O118 1.47, Ta112 2.01", "H119": "O105 0.99"}, "bader_charges_e": {"O105": -1.44, "H109": 0.61, "Ta112": 2.71, "Cl115": -0.56, "O117": -0.55, "H119": 0.72}, "gap_eV": {"r²SCAN+rVV10": 3.95, "HSE06-D3(BJ)": 4.88}, "dipole_e_Å": -0.42, "other_bonds_since_the_reactants": "Ta112–O118 formed, and O104–Ta112 parted"}, {"state": "intermediate 1", "is": "a minimum", "energy_eV": -0.62, "lengths_Å": {"Ta112–O117": 2.01, "H119–O105": 0.99, "H109–Cl115": 1.69, "O117–H119": 1.97, "O105–H109": 1.11, "Ta112–Cl115": 2.59}, "other_bonds_since_the_reactants": "Ta112–O118 formed, and O104–Ta112 parted"}, {"state": "saddle 2", "is": "a saddle", "energy_eV": -0.32, "lengths_Å": {"Ta112–O117": 2.01, "H119–O105": 0.97, "H109–Cl115": 1.29, "O117–H119": 2.03, "O105–H109": 2.6, "Ta112–Cl115": 2.9}, "angles_deg": {"H119–O117–Ta112": 125, "Cl115–Ta112–O117": 65, "O117–H119–O105": 147, "H109–O105–H119": 89, "O105–H109–Cl115": 107, "Ta112–Cl115–H109": 97}, "imaginary_wavenumber_per_cm": 329, "stiff_vibrations_per_cm": [2845, 3555, 3708, 3766], "bonded_neighbours_Å": {"O105": "H119 0.97, Si82 1.61", "H109": "Cl115 1.29", "Ta112": "O98 1.90, O117 2.01, O118 2.30, Cl114 2.29, Cl116 2.31, Cl113 2.37, Cl115 2.90", "Cl115": "H109 1.29, Ta112 2.90", "O117": "O118 1.46, Ta112 2.01", "H119": "O105 0.97"}, "bader_charges_e": {"O105": -1.5, "H109": 0.38, "Ta112": 2.69, "Cl115": -0.3, "O117": -0.52, "H119": 0.7}, "gap_eV": {"r²SCAN+rVV10": 4.14, "HSE06-D3(BJ)": 5.11}, "dipole_e_Å": -0.12, "other_bonds_since_the_reactants": "Ta112–O118 formed, and O104–Ta112 parted"}, {"state": "the path's end", "is": "a minimum", "energy_eV": -0.64, "lengths_Å": {"Ta112–O117": 2.01, "H119–O105": 0.97, "H109–Cl115": 1.67, "O117–H119": 1.81, "O105–H109": 4.29, "Ta112–Cl115": 2.58}, "stiff_vibrations_per_cm": [1301, 1481, 1519, 3464, 3554, 3611], "bonded_neighbours_Å": {"O105": "H119 0.97, Si82 1.59", "H109": "O104 1.12, Cl115 1.67", "Ta112": "O98 1.91, O117 2.01, O118 2.30, Cl116 2.34, Cl114 2.35, Cl113 2.36, Cl115 2.58", "Cl115": "H109 1.67, Ta112 2.58", "O117": "O118 1.47, Ta112 2.01", "H119": "O105 0.97"}, "bader_charges_e": {"O105": -1.51, "H109": 0.61, "Ta112": 2.71, "Cl115": -0.56, "O117": -0.52, "H119": 0.71}, "gap_eV": {"r²SCAN+rVV10": 3.91, "HSE06-D3(BJ)": 4.83}, "dipole_e_Å": -0.49, "other_bonds_since_the_reactants": "O104–H109 and Ta112–O118 formed, and O104–Ta112 parted"}, {"state": "the surface after the step", "is": "a minimum", "lengths_Å": {"Ta112–O117": 1.98, "H119–O105": 0.96, "O117–H119": 2.05}, "stiff_vibrations_per_cm": [1332, 3432, 3745, 3770], "bonded_neighbours_Å": {"O105": "H119 0.96, Si82 1.61", "Ta112": "O98 1.89, O117 1.98, O118 2.27, Cl116 2.25, Cl114 2.29, Cl113 2.39", "O117": "O118 1.47, Ta112 1.98", "H119": "O105 0.96"}, "bader_charges_e": {"O105": -1.49, "Ta112": 2.69, "O117": -0.52, "H119": 0.69}, "gap_eV": {"r²SCAN+rVV10": 4.01, "HSE06-D3(BJ)": 5.02}, "band_edges_from_the_vacuum_eV": {"r²SCAN+rVV10": {"highest_filled": -8.02, "lowest_empty": -4.01}, "HSE06-D3(BJ)": {"highest_filled": -8.68, "lowest_empty": -3.66}}, "dipole_e_Å": -0.13, "other_bonds_since_the_reactants": "Ta112–O118 formed, and O104–Ta112 parted"}, {"state": "the leaving gas", "is": "a molecule of HCl", "lengths_Å": {"H109–Cl115": 1.28}, "stiff_vibrations_per_cm": [2971], "bonded_neighbours_Å": {"H109": "Cl115 1.28", "Cl115": "H109 1.28"}, "bader_charges_e": {"H109": 0.29, "Cl115": -0.29}, "homo_lumo_gap_eV": {"r²SCAN+rVV10": 7.8, "HSE06-D3(BJ)": 8.31}}]}, "structures": {"about": "Positions in Å of the reacting groups and the atoms that hold them, with the vacuum along +z. The slab is periodic in its plane, so two bonded atoms may be printed a cell apart. The minima and saddles are r²SCAN+rVV10's.", "the path's start": "Si82 3.45 2.75 12.69; O98 3.26 -1.42 13.77; O104 7.00 -1.30 14.16; O105 3.27 2.13 14.28; H109 4.04 1.64 14.78; Ta112 2.99 -1.52 15.66; Cl113 2.29 -1.38 17.92; Cl114 1.71 -3.43 15.33; Cl115 4.80 0.34 15.89; Cl116 4.84 -2.82 16.14; O117 2.10 0.31 15.54; O118 0.87 -0.47 15.40; H119 2.50 1.53 14.54; H120 0.60 -0.56 16.34", "saddle 1": "Si82 3.45 2.74 12.70; O98 3.21 -1.44 13.75; O104 7.19 -1.04 14.33; O105 3.16 2.14 14.26; H109 3.85 1.50 14.87; Ta112 2.96 -1.57 15.64; Cl113 2.33 -1.59 17.92; Cl114 1.87 -3.61 15.30; Cl115 4.60 0.42 15.89; Cl116 4.96 -2.72 16.03; O117 1.93 0.16 15.58; O118 0.80 -0.76 15.41; H119 2.28 1.70 14.41; H120 0.51 -0.88 16.33", "saddle 2": "Si82 3.44 2.77 12.81; O98 3.17 -1.52 13.84; O104 7.01 -1.08 14.27; O105 3.38 2.13 14.29; H109 5.13 0.43 15.19; Ta112 2.79 -1.86 15.67; Cl113 2.35 -1.91 18.00; Cl114 1.43 -3.64 15.21; Cl115 4.78 0.12 16.39; Cl116 4.69 -3.15 15.91; O117 2.10 0.02 15.77; O118 0.82 -0.67 15.60; H119 2.68 1.53 14.55; H120 0.52 -0.75 16.52", "the path's end": "Si82 3.44 2.78 12.86; O98 3.24 -1.48 13.78; O104 6.91 -1.30 14.16; O105 3.35 2.27 14.37; H109 6.19 -0.89 14.93; Ta112 3.10 -1.80 15.66; Cl113 2.65 -1.95 17.97; Cl114 1.58 -3.53 15.23; Cl115 5.13 -0.25 16.04; Cl116 4.82 -3.38 15.68; O117 2.49 0.11 15.83; O118 1.18 -0.53 15.66; H119 2.94 1.45 14.69; H120 0.89 -0.62 16.60"}, "notes_on_the_results": {"doubts": ["The path's start lies 0.47 eV above the adsorbed complex. No path up to it was converged, so a higher saddle may lie there. Or a much easier way may start from that complex.", "At the path's start O117–H119 parted already. No saddle was located for that, and one may lie higher.", "By the path's end, O104–H109 formed, and H109–Cl115 parted too. The equation doesn't show that, and the energies include it.", "At saddle 2 none of the step's own bonds is clearly forming or breaking: each is either well beyond a bond's length or little changed by the unstable mode, in which H109 moves most. So it's either a very loose saddle or that of another motion on the way, such as a group's turning. Values that rest on it are this path's, and a better path may lie lower.", "This path's product lies 0.5 eV above the lowest that was found in r²SCAN+rVV10, so the rise to it is this path's alone, and the step's may be far lower."]}, "run_times": ["search for the lowest product with the learned potential PET-MAD and D3(BJ), 2 runs (118 to 120 atoms): 374 to 540 s each on 16 vCPUs (AMD EPYC, Intel Xeon).", "first guesses at the step's saddles with the learned potential PET-MAD and D3(BJ), 3 runs (118 to 120 atoms): 357 to 614 s each on 16 vCPUs (AMD EPYC, Intel Xeon).", "relaxations with a learned potential, and not DFT, 4 runs (116 to 120 atoms): 23 to 64 s each on one shared H100.", "checks of the proposed structures with the learned potential PET-MAD and D3(BJ), 4 runs (118 to 120 atoms): 40 to 267 s each on 8 vCPUs (AMD EPYC, Intel Xeon).", "search for the step's paths with the learned potential PET-MAD and D3(BJ), 2 runs (120 atoms): 9,055 to 17,779 s each on 16 vCPUs (AMD EPYC).", "searches for saddles and their ends with a learned potential, and not DFT, 6 runs (120 atoms): 53 to 792 s each on one shared H100.", "single points of a molecule or a capped cluster in HSE06-D3(BJ), ωB97M-V, r²SCAN+rVV10, in a triple-zeta basis, in PySCF (4 atoms): 15 s on 8 vCPUs (AMD EPYC)."]}